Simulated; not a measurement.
{"formula": "Ba2LaMoO6", "space_group": "C2/m", "property": "effective masses", "method": {"name": "r²SCAN+U without spin–orbit coupling or phonons, as the bare bands' conductivity masses, averaged over each edge's carriers at 300 K", "program": "The DFT code and BoltzTraP2 26.3.1"}, "notes": ["A carrier's mass is the harmonic mean over directions.", "The distance to the next band is the least at one k-point, among the states within 0.1 eV of the edge.", "The masses are averaged over magnetic domains.", "The moments are held in their order, which a real crystal may have lost at 300 K. Another order, even of nearly the same energy, can halve or double a heavy mass.", "These masses can depend strongly on the U, and with the same U two codes differed by a quarter in one of our tests. Real carriers in such a crystal may hop as small polarons, which are left out.", "The remaining notes are on the crystal's structure and ground state.", "The gap in r²SCAN+U may be too narrow, but a U on Mo or W can also open a gap in a crystal that is really a metal.", "r²SCAN+U can choose the wrong magnetic order, or give one to a crystal that really has none.", "A U can give moments to a compound with one d electron that really has none, as it does the metal SrVO₃, and VO₂, whose ions really pair."], "caution": "Some of these results are doubtful; see the notes after them.", "values": {"electron_mass_mₑ": 1.1, "electron_masses_by_direction_mₑ": {"at 2° from the normal to the bc plane": 0.77, "at 2° from c": 1.5, "along b": 1.5}, "electron_density_of_states_mass_mₑ": 2.0, "effective_density_of_conduction_states_at_300_K_per_cm3": 6.9e+19, "distance_to_the_next_conduction_band_of_its_spin_eV": 0.18, "hole_mass_mₑ": 5.8, "hole_masses_by_direction_mₑ": {"at 9° from [10−1]": 4.3, "along b": 4.5, "at 26° from [101]": 16}, "hole_density_of_states_mass_mₑ": 8.3, "effective_density_of_valence_states_at_300_K_per_cm3": 6e+20, "distance_to_the_next_valence_band_of_its_spin_eV": 1.6}, "structure": {"cell": {"a": 10.435, "b": 6.107, "c": 6.168, "beta": 125.54}, "sites": [["Ba", "4i", 0.2471, 0, 0.7376], ["La", "2a", 0, 0, 0], ["Mo", "2d", 0, 0.5, 0.5], ["O", "4i", 0.2807, 0, 0.2126], ["O", "8j", 0.0385, 0.2666, 0.3105]], "relaxed_in": "r²SCAN+U (U = 2.7 eV on Mo)", "starting_structure": "a calculated one, made by putting other elements into a structure from the Materials Project or the Crystallography Open Database and relaxing it with the learned potential PET-OMat"}, "ground_state": {"method": "r²SCAN+U", "program": "dft", "energy_above_hull_meV_per_atom": 16, "magnetic_order": "antiferromagnetic"}, "notes_on_the_results": {"notes": ["The magnetic cell is twice as large as the crystal's primitive cell. That folds the bands, so the next band can be the same one, brought from another wavevector."], "on_the_method": {"known_error": "We have no test on magnets or on bands as narrow as its holes', whose masses depend strongly on the functional and the U, and whose real carriers often hop as small polarons."}}, "run_times": {"this_property": ["r²SCAN+U single point with band energies, 5 runs (20 atoms, 108 k-points, spin-polarised): from 40 s (bands at 85 k-points) to 1.7 min (bands at 320 k-points) on 16 vCPUs (AMD EPYC), summing to 5.7 min.", "BoltzTraP2, band interpolation and Boltzmann transport (20 atoms, 6 bands, 609 irreducible k-points): 10 s on 4 vCPUs (AMD EPYC).", "Together these used 92 vCPU-minutes."]}}